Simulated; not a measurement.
{"formula": "Ni4RhPt4", "space_group": "I4/mmm", "property": "Bader charges", "method": {"name": "r²SCAN, with Bader's analysis of the density", "program": "our DFT code", "known_error": "In our tests on over 100 crystals, our DFT code's and VASP's mean charges of an element differed by 0.01 e in the median, and by about 0.3 e at most, in perchlorates, where our DFT code's match a calculation with all the electrons."}, "notes": ["A Bader charge is not an oxidation state: in a salt it's usually smaller, and in an alloy it also counts how the atoms share the space.", "Our own script averages the atoms' charges, and gives any maximum of the density on a bond between two like atoms of a non-metal or metalloid to those atoms.", "Electrons between the atoms, as in an electride, count as an atom's unless the density has a maximum there.", "The values leave out spin–orbit coupling.", "The remaining notes are on the crystal's structure and ground state.", "The magnetic orders were compared without spin–orbit coupling, which is strong on Rh, and can change which is lowest.", "r²SCAN can give a metal moments that are too large, or that the real one lacks, and can choose the wrong order."], "structure": {"cell": {"a": 8.03, "c": 3.708}, "sites": [["Ni", "8h", 0.3361, 0.3361, 0], ["Rh", "2a", 0, 0, 0], ["Pt", "8i", 0.324, 0, 0]], "relaxed_in": "r²SCAN", "starting_structure": "a calculated one from the Alexandria database"}, "values": {"mean_charges_e": {"Ni": 0.37, "Rh": 0.01, "Pt": -0.37}, "mean_basin_volumes_Å3": {"Ni": 10.2, "Rh": 13.9, "Pt": 16.2}}, "ground_state": {"method": "r²SCAN", "program": "our DFT code", "energy_above_hull_meV_per_atom": 42, "magnetic_order": "ferromagnetic"}, "run_times": {"this_property": ["Our DFT code, r²SCAN single point with Bader charges (9 atoms, 1,080 k-points, spin-polarised): 43 s on 16 vCPUs (AMD EPYC)."]}}